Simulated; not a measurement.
{"formula": "TlCuPu2S4", "space_group": "Cmcm", "property": "electric field gradients and quadrupole couplings", "method": {"name": "r²SCAN", "program": "dft", "known_error": "In our tests on 74 crystals, none a known magnet or with a U, 83 quadrupole couplings lay typically 10% from the measured ones, but small ones can be far off, and in four salts with nearly degenerate d orbitals Fe's Mössbauer splittings were mostly 1.6 to 3 times too large."}, "notes": ["The gradients are for atoms at rest. Vzz is the tensor's principal value of largest size. A coupling is the size of eQVzz/h, for the isotope's tabulated quadrupole moment Q (Stone, IAEA, INDC(NDS)-0833, 2021). A site's number counts its element's sites in the structure's order.", "Spin–orbit coupling is left out, which can move the gradients at and beside Tl and Pu. In our tests it moved some heavy elements' by next to nothing, and Bi's in Bi₂Se₃ by over half.", "We haven't compared a gradient at Tl with measurement, so the known error doesn't cover it.", "The gradients are those of the magnetic state, whose order, uneven filling of the orbitals or slight distortion can give a site a gradient or an asymmetry that the structure's symmetry forbids. Where it makes a site's atoms differ, the largest is given. An NQR line leaves out the hyperfine field of that order, which would split it.", "The remaining notes are on the crystal's structure and ground state.", "A partly filled 5f shell has several states in r²SCAN, and a calculation can end in one that is up to 0.1 eV per atom above the lowest, with another gap and another ranking of the magnetic orders.", "r²SCAN puts the filled 5f levels of plutonium too high and the empty ones too low, so the real gap may be much wider than r²SCAN's.", "r²SCAN can choose the wrong magnetic order, or give one to a crystal that really has none."], "caution": "Some of these results are doubtful; see the notes after them.", "structure": {"cell": {"a": 4.018, "b": 13.968, "c": 13.765}, "sites": [["Tl", "4c", 0, 0.1066, 0.25], ["Cu", "4c", 0, 0.8362, 0.25], ["Pu", "8f", 0, 0.3674, 0.0594], ["S", "4a", 0, 0, 0], ["S", "4c", 0, 0.4278, 0.25], ["S", "8f", 0, 0.2589, 0.6127]], "relaxed_in": "r²SCAN", "starting_structure": "a calculated one from the Alexandria database"}, "values": {"sites": {"Tl": {"Vzz_1e21_V_per_m2": 5.48, "asymmetry": 0.3}, "Cu": {"Vzz_1e21_V_per_m2": -1.64, "asymmetry": 0.7, "Vzz_axis": "along a", "isotope": "63Cu", "quadrupole_coupling_size_MHz": 8.73, "highest_NQR_line_MHz": 4.71}, "Pu": {"Vzz_1e21_V_per_m2": null}, "S1": {"Vzz_1e21_V_per_m2": -0.81, "asymmetry": 0.39, "isotope": "33S", "quadrupole_coupling_size_MHz": 1.36, "highest_NQR_line_MHz": 0.699}, "S2": {"Vzz_1e21_V_per_m2": 5.84, "asymmetry": 0.93, "isotope": "33S", "quadrupole_coupling_size_MHz": 9.8, "highest_NQR_line_MHz": 5.57}, "S3": {"Vzz_1e21_V_per_m2": 2.71, "asymmetry": 0.44, "isotope": "33S", "quadrupole_coupling_size_MHz": 4.54, "highest_NQR_line_MHz": 2.34}}}, "ground_state": {"method": "r²SCAN", "program": "dft", "energy_above_hull_meV_per_atom": 0, "magnetic_order": "antiferromagnetic"}, "notes_on_the_results": {"notes": ["In 10²¹ V/m², Vzz comes out as +10.3 (asymmetry 0.50) at Pu. That isn't given as a value, since the f shell may be partly filled, and this calculation can't be relied on for which of its orbitals are filled.", "By Löwdin's projections, Cu's d orbitals hold 9.74 electrons, and dxy + dx²−y² − (dxz + dyz)/2 − dz² is −0.03, with z along the axis of Vzz. These counts move charge from anions to cations, so they compare only between sites with like neighbours, and to about 0.03 electron. A positive imbalance makes Vzz more positive, but uneven p orbitals, which aren't counted, often outweigh it.", "Where the asymmetry is near 1, Vzz's sign and axis say little.", "The remaining notes are on the crystal's structure and ground state.", "The ground state's moments on plutonium are the spins alone, without the orbital moments that spin–orbit coupling brings. The real moments on plutonium, and their order, may be quite different, or they may vanish.", "The ground state's band edges weren't searched for again with spin–orbit coupling, so its gap with that may be too wide."]}, "run_times": {"this_property": ["r²SCAN single point with electric field gradients (32 atoms, 120 k-points, spin-polarised): 7.4 min on 16 vCPUs (Intel Xeon).", "r²SCAN single point (32 atoms, 120 k-points, spin-polarised): 3.6 min on 16 vCPUs (AMD EPYC).", "Together these used 2.9 vCPU-hours."]}}